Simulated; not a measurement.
{"formula": "SrLaSbTe", "space_group": "R3m", "property": "relaxed structure and formation energy", "method": {"name": "r²SCAN+rVV10", "program": "dft"}, "notes": ["A learned potential took the relaxation's first steps, and DFT finished it. No distortion of lower symmetry was looked for, except any that an order of spins or orbitals brings, so the crystal may be unstable against one.", "The values with spin–orbit coupling rest on a further run, with no atom moved. All the others leave it out.", "The hull is built from a list of measured and predicted phases of these elements, in the same method. Most of those were relaxed by a learned potential and then loosely by DFT, which in a few left the potential's cell as it was.", "Our list of phases has no other structure of this formula, so none was compared.", "Without spin–orbit coupling, a narrow gap in r²SCAN+rVV10 of a compound of Sb, Te, Hg or Tl can be too wide as well as too narrow.", "With spin–orbit coupling a gap in r²SCAN+rVV10 is usually too narrow, so it needn't be nearer the real one than the gap without."], "values": {"formation_energy_eV_per_atom": -1.714, "energy_above_hull_meV_per_atom": 66, "cohesive_energy_eV_per_atom": 4.58, "band_gap_eV": 0.75, "gap_is_direct": false, "least_direct_gap_eV": 1.2, "density_g_per_cm3": 5.46, "volume_Å3_per_atom": 36.19, "magnetic_order": "none", "formation_energy_with_spin_orbit_eV_per_atom": -1.713, "band_gap_with_spin_orbit_eV": 0.55, "least_direct_gap_with_spin_orbit_eV": 1.1, "dimensions_of_bonding": 3, "is_polar": true, "nearest_neighbours_Å": {"La–Sb": 3.2, "Sr–Sb": 3.33, "La–Te": 3.34}, "neighbours": {"Sr": "3 Sb at 3.33 Å and 3 Te at 3.38 Å", "La": "3 Sb at 3.20 Å and 3 Te at 3.34 Å", "Sb": "3 La at 3.20 Å and 3 Sr at 3.33 Å", "Te": "3 La at 3.34 Å and 3 Sr at 3.38 Å [TeLa₃Sr₃ octahedron]"}, "lowest_mixture_of_other_formulas": [{"formula": "LaSb", "space_group": "Fm-3m", "share_of_atoms": 0.5, "formation_energy_eV_per_atom": -1.52, "structure_is_from": "the Materials Project"}, {"formula": "SrTe", "space_group": "Fm-3m", "share_of_atoms": 0.5, "formation_energy_eV_per_atom": -2.04, "structure_is_from": "the Materials Project"}], "energy_above_that_mixture_meV_per_atom": 66}, "structure": {"cell": {"a": 4.674, "c": 22.954}, "sites": [["Sr", "3a", 0, 0, 0], ["La", "3a", 0, 0, 0.4928], ["Sb", "3a", 0, 0, 0.7514], ["Te", "3a", 0, 0, 0.2448]], "relaxed_in": "r²SCAN+rVV10", "before_relaxation": {"source": "a calculated one from the Alexandria database", "space_group": "R3m", "cell": {"a": 4.697, "c": 23.069}, "sites": [["Sr", "3a", 0, 0, 0], ["La", "3a", 0, 0, 0.4928], ["Sb", "3a", 0, 0, 0.7518], ["Te", "3a", 0, 0, 0.2442]]}}, "notes_on_the_results": {"notes": ["Through its 3 Te, Sr shares edges with 3 La, and corners with 6 Sr (Sr–Te–Sr 88°) and 3 La. Through its 3 Te, La shares edges with 3 Sr, and corners with 3 Sr and 6 La (La–Te–La 89°). That count leaves out Sb.", "The formation energy is relative to fcc Sr (ferromagnetic in r²SCAN+rVV10, unlike the real metal; the moments lower that metal by about 8 meV per Sr atom), double hcp La, rhombohedral Sb and trigonal Te.", "No moments survive from a start with parallel spins.", "The band gap is indirect, from Γ to the zone-boundary point k = (0, 0.5, 1). The least direct gap lies at the zone-boundary point k = (0, 0.5, 1). Here k is in the reciprocal axes of the conventional cell."], "on_the_method": {"known_error": "On compounds with a large volume per atom in our tests, it missed measured formation enthalpies by 0.06 eV per atom and volumes by 1.7% on average. Its competing phases and elements may have used any of our builds. Put on one zero, their energies agreed within 0.13 meV per atom in nine of ten, but about one magnetic run in fifty ended in another state."}}, "run_times": {"relaxation_and_ground_state": ["The learned potential PET-MAD, first guess at the structure, which DFT may not use (4 atoms): 12 s on 4 vCPUs (AMD EPYC).", "r²SCAN+rVV10 single point, 3 runs (4 atoms): from 6 s (108 k-points) to 15 s (256 k-points) on 4 vCPUs (AMD EPYC), summing to 29 s.", "r²SCAN+rVV10 relaxation, 2 runs (4 atoms): 11 s (108 k-points, 5 steps) and 15 s (256 k-points, 4 steps) on 4 vCPUs (AMD EPYC).", "r²SCAN+rVV10 single point with band energies, 2 runs (4 atoms, 196 k-points): 8 s (bands at 8 k-points) and 15 s (bands at 98 k-points) on 4 vCPUs (AMD EPYC).", "r²SCAN+rVV10+SOC single point with band energies (4 atoms, 108 k-points, bands at 10 k-points): 12 s on 4 vCPUs (AMD EPYC).", "r²SCAN+rVV10+SOC single point with band energies (4 atoms, 108 k-points, with a search for the band edges over many further k-points): 8 s on 16 vCPUs (AMD EPYC).", "Together these used 8.9 vCPU-minutes."]}}